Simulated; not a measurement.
{"formula": "Be2GeSiP4", "space_group": "I-4", "property": "point defect", "of": {"defect": "interstitial H"}, "method": {"name": "r²SCAN supercell at one k-point, searched from several starting structures in PBEsol, corrected for its size, and set against HSE06's band edges", "program": "VASP 6.6.1, with our DFT code for the band edges and the permittivity, and pydefect 0.10.1 for the correction", "known_error": "Hydrogen's levels were 0.07 eV from measured ones on average in eight semiconductors; formation energies were 0.5 eV off for Schottky and Frenkel pairs, nearly all in halides, and a like calculation of neutral oxygen vacancies was 0.8 eV off."}, "notes": ["Charges from +1 to −1 were calculated, in a supercell of 48 atoms whose images lie 9.6 Å apart. There, at one mean-value k-point, away from Γ, VASP relaxed ten defect structures with PBEsol, and then, with r²SCAN, the best at each charge that the defect held. A relaxation stops, often at its first step in the second functional, once it is predicted to gain under 4 meV more in the first or 8 meV in the second, and that gain is counted. One that runs out of steps may have up to 50 meV left. The size correction (after Kumagai and Oba) uses a static permittivity of 10.2 to 10.6 by axis.", "H₂ is taken as no richer than at 1000 K and 1 bar, and all else is at 0 K.", "Only its likeliest places were calculated, so a lower one may have been missed. Only the nearest neighbours are listed, so longer bonds may be left out."], "structure": {"cell": {"a": 5.152, "c": 10.293}, "sites": [["Be", "2a", 0, 0, 0], ["Be", "2c", 0, 0.5, 0.25], ["Ge", "2b", 0, 0, 0.5], ["Si", "2d", 0, 0.5, 0.75], ["P", "8g", 0.2306, 0.2437, 0.1274]], "relaxed_in": "r²SCAN", "starting_structure": "a calculated one from the Open Quantum Materials Database"}, "values": {"host_band_gap_eV": 1.58, "stable_charges": [1, -1], "transition_levels": [{"charges": "+1/-1", "above_valence_band_eV": 1.24, "below_conduction_band_eV": 0.34}], "formation_energy_with_fermi_level_at_valence_band_top_eV": {"+1": 1.03, "-1": 3.51}, "formation_energy_with_fermi_level_in_mid_gap_eV": 1.82, "growth_for_these_energies": {"favours_the_defect": "most", "chemical_potentials_from_elements_at_0_K_eV": {"H": -0.71}, "in_equilibrium_with": ["H₂ gas at 1000 K and 1 bar"]}}, "ground_state": {"method": "r²SCAN", "program": "our DFT code", "energy_above_hull_meV_per_atom": 0, "magnetic_order": "none"}, "notes_on_the_results": {"notes": ["Aligned by the mean electrostatic potential, HSE06's valence-band top lies 0.31 eV below r²SCAN's, and its conduction-band bottom 0.16 eV above r²SCAN's, whose gap is 1.11 eV with the supercell's settings. Unless it is said below, a deep level stays put while those edges move, so its depth changes by that edge's shift.", "The level (+1/−1) takes more than one electron at once (negative U), and there the charge 0 lies 0.30 eV higher by a hydrogen-like estimate.", "At a charge of +1, it has 1 P at 1.40 Å and 1 Be at 1.65 Å. At a charge of −1, it has 1 Si at 1.56 Å.", "The remaining notes are on the crystal's structure and ground state.", "At its size, the gap in r²SCAN is typically 20 to 40% too narrow, by our tests, and can be under half the real one."]}, "run_times": {"this_property": ["Our DFT code, r²SCAN single point (8 atoms, 75 k-points): 7 s on 4 vCPUs (AMD EPYC).", "Our DFT code, HSE06 single point with band energies (8 atoms, 128 k-points, bands at 2 k-points): 36 s on 16 vCPUs (AMD EPYC).", "Our DFT code, r²SCAN single point with band energies (8 atoms, 128 k-points, bands at 4 k-points): 7 s on 4 vCPUs (AMD EPYC).", "Our DFT code, r²SCAN DFPT Γ-point phonons, permittivity and Born charges with their ground state (8 atoms, 128 k-points, 432-point k-mesh for the density and further k-points of its own for the field's response): 24 s on 16 vCPUs (AMD EPYC).", "pydefect, finite-size charge corrections, 10 runs: 2 to 3 s each on 4 vCPUs (AMD EPYC), summing to 21 s.", "Its runs, timed or not, include those on the perfect crystal, and any on an element, but not those behind its hull of competing phases."]}}